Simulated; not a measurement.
{"formula": "Ni2P", "space_group": "P-62m", "property": "relaxed structure and ground state", "method": {"name": "RPBE", "program": "dft", "in_general": "The crystal is relaxed with density functional theory in a plane-wave PAW code, using RPBE, a GGA functional, with spin. DFT starts from a learned potential's guess (PET-MAD or PET-OMat) where that lies near the starting structure, and from the starting structure too where the guess goes far. A few collinear magnetic orders are tried wherever a moment survives, and the relaxation keeps the starting symmetry unless such an order lowers it. All this is at 0 K, for perfectly ordered crystals, without zero-point energy, spin–orbit coupling, a Hubbard U or long-range dispersion forces."}, "structure": {"cell": {"a": 5.915, "c": 3.406}, "sites": [["Ni", "3f", 0.3985, 0, 0], ["Ni", "3g", 0.7403, 0, 0.5], ["P", "1a", 0, 0, 0], ["P", "2d", "1/3", "2/3", 0.5]], "relaxed_in": "RPBE", "starting_structure": "a measured one from the Crystallography Open Database", "before_relaxation": {"space_group": "P-62m", "cell": {"a": 5.859, "c": 3.382}, "sites": [["Ni", "3f", 0.4043, 0, 0], ["Ni", "3g", 0.7425, 0, 0.5], ["P", "1a", 0, 0, 0], ["P", "2d", "1/3", "2/3", 0.5]]}}, "values": {"volume_Å3_per_atom": 11.47, "density_g_per_cm3": 7.16, "formation_energy_eV_per_atom": -0.443, "band_gap_eV": 0.0, "magnetic_order": "none"}, "measured": ["Measured at an unlisted temperature: a = 5.859 Å and c = 3.382 Å (Arkiv foer Kemi 23, 335, 1965; COD 1537576). The relaxed volume is 2.6% larger. In the measured cell, the relaxed fractional coordinates put every atom within 0.04 Å of its measured place."], "notes_on_the_results": {"notes": ["Relaxed Ni₂P: space group P-62m, 9 atoms in the primitive cell, 11.47 Å³ per atom, 7.16 g/cm³", "Neighbours: Ni1 has 5 P (1 at 2.36 and 4 at 2.49 Å) and 6 Ni (2 at 2.64 and 4 at 2.68 Å). Ni2 has 4 P (2 at 2.22 and 2 at 2.29 Å) and 8 Ni (2 at 2.64, 2 at 2.66 and 4 at 2.68 Å) [NiP₄ tetrahedron, angles 96 to 115°]. P1 has 9 Ni (6 at 2.29 and 3 at 2.36 Å) [PNi₉ tricapped trigonal prism]. P2 has 9 Ni (3 at 2.22 and 6 at 2.49 Å) [PNi₉ tricapped trigonal prism].", "Formation energy: −0.443 eV per atom, from ferromagnetic fcc Ni (space group Fm-3m) and black P (space group Cmce; measured enthalpies usually start from red P or else from white P, which lies higher).", "Magnetism: no moments. No lower state came from starting with parallel or opposed spins.", "Band gap (RPBE): none, so it is a metal. The density of states at the Fermi level, averaged over about 0.1 eV, is 0.74 per eV per atom."]}, "run_times": {"this_calculation": ["RPBE single point, 11 runs: from 5 s (9 atoms, 360 k-points, light settings) to 26 s (18 atoms, 180 k-points, spin-polarised, light settings) on 4 vCPUs (AMD EPYC), summing to 2.0 min.", "RPBE relaxation (9 atoms, 539 k-points, 6 steps): 10 s on 4 vCPUs (AMD EPYC).", "RPBE single point with band energies (9 atoms, 588 k-points, bands at 184 k-points): 14 s on 4 vCPUs (AMD EPYC).", "Together these used 9.8 vCPU-minutes."]}}